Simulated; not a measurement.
{"formula": "BaEu2I6", "space_group": "P-31m", "property": "refractive index and optical absorption", "method": {"name": "r²SCAN+rVV10 by independent particles, moved to HSE06's gap, without excitons, local fields, phonons or spin–orbit coupling", "program": "dft", "known_error": "We have no test on magnets, and in our tests on 54 other crystals with direct gaps over 1.2 eV, it missed the refractive index measured below the gap by 3% on average."}, "notes": ["Spin–orbit coupling, which is left out, narrows the band gap by an estimated 0.27 eV, and may move the onsets by as much.", "The onsets share the error of HSE06's gap. In our tests on three rock-salt chalcogenides of divalent europium, HSE06's gap was 1 to 1.5 eV narrower than the measured one, and we have no test on its other compounds.", "The remaining notes are on the crystal's structure and ground state.", "r²SCAN can make the volume of a compound of divalent Eu 5% too small.", "r²SCAN puts europium's filled 4f states too high, so the real gap may be much wider than r²SCAN's.", "With spin–orbit coupling a gap in r²SCAN+rVV10 is usually too narrow, so it needn't be nearer the real one than the gap without.", "r²SCAN+rVV10 can choose the wrong magnetic order, or give one to a crystal that really has none."], "caution": "Some of these results are doubtful; see the notes after them.", "values": {"refractive_index_at_long_wavelengths": 1.82, "electronic_permittivity": 3.3, "refractive_index_at_589_nm": 1.86, "refractive_index_at_589_nm_by_polarisation": {"across c": 1.87, "along c": 1.84}, "birefringence_at_long_wavelengths": 0.022, "birefringence_at_589_nm": 0.027, "abbe_number": 24, "onset_of_direct_absorption_at_1_per_μm_eV": 3.5, "onset_above_band_gap_eV": 0.1, "onset_of_direct_absorption_at_10_per_μm_eV": 3.91, "direct_absorption_at_589_nm_per_μm": 0, "efficiency_of_an_ideal_solar_cell_0.5_μm_thick_by_direct_absorption_percent": 1.2}, "structure": {"cell": {"a": 8.18, "c": 7.37}, "sites": [["Ba", "1a", 0, 0, 0], ["Eu", "2d", "1/3", "2/3", 0.5], ["I", "6k", 0.3548, 0, 0.2489]], "relaxed_in": "r²SCAN+rVV10", "starting_structure": "a calculated one from the Alexandria database"}, "ground_state": {"method": "r²SCAN+rVV10", "program": "dft", "energy_above_hull_meV_per_atom": 57, "magnetic_order": "ferromagnetic", "kind_of_order_is_decided_in_this_method": false}, "notes_on_the_results": {"notes": ["Every transition is moved up by 2.08 eV, which makes the least direct gap 3.46 eV, as in HSE06. The band gap in HSE06 is 3.40 eV, and without phonons nothing is absorbed between the two.", "The transition across r²SCAN+rVV10's least direct gap, at M, is weak: its Kane energy 2|p|²/m is 0.16 eV, as a mean over polarisations (0.21 across c and 0.07 along c). That is summed over the 14 transitions within about 0.03 eV of the lowest. No transition at that point up to 3.0 eV higher has a mean Kane energy of 1 eV.", "Some polarisation reaches 1 per μm at 3.49 eV, and at 3.57 eV all of them do, a spread of 0.08 eV. By axis, it is first reached at 3.49 eV across c and 3.57 eV along c.", "Up to 10 eV, the mean ε₂, smoothed by 0.1 eV, has peaks of 1.2 at 4.0 eV, 5.6 at 7.7 eV and 5.5 at 9.0 eV.", "The shift exceeds the gap that it corrects, so the strength of the absorption near the edge is uncertain. Where that absorption is strong, the index is uncertain too, even at long wavelengths. In a magnet one shift for all transitions is crude, and those within an ion's own shell, which colour many such crystals, are missing. If p, d or f levels of I form a band edge, spin–orbit coupling mixes them, which can brighten a weak or forbidden transition, though not one that parity forbids, and can shrink the spread between polarisations. r²SCAN+rVV10 misplaces the f levels of Eu, so the transitions from or to them are unreliable.", "The remaining notes are on the crystal's structure and ground state.", "The magnetic order is undecided, since the lowest states are too close to rank with confidence.", "The gap depends on the order: in r²SCAN+rVV10 and on the same k-points, another state, with opposed spins and no net moment, has a gap that is 0.10 eV wider."]}, "run_times": {"this_property": ["HSE06 single point with band energies (9 atoms, 3×3×3 k-mesh, bands at 3 k-points, spin-polarised): 78 s on 16 vCPUs (Intel Xeon).", "r²SCAN+rVV10 single point with independent-particle optics (9 atoms, 150 k-points, 179 bands, k·p interpolation between the k-points, spin-polarised): 81 s on 16 vCPUs (Intel Xeon).", "r²SCAN+rVV10 single point with independent-particle optics (9 atoms, 150 k-points, 1 k-point for the optics, 47 empty bands, spin-polarised): 48 s on 16 vCPUs (Intel Xeon).", "Together these used 55 vCPU-minutes."]}}